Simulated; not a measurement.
{"formula": "Sr5Ta4O15", "space_group": "P-3c1", "property": "barrier to an ion's migration", "of": {"ion": "Sr", "charge": 2, "mechanism": "interstitial", "path": "the easiest"}, "method": {"name": "r²SCAN in a supercell, on paths from nudged elastic bands in the learned potential PET-MAD", "program": "The DFT code, with UPET 0.3.1 and ASE 3.30 for the paths", "known_error": "For insulators' own interstitials we have compared only four barriers with measurements, and plain r²SCAN was 0.2 to 0.4 eV too low for F in three fluorites, and 0.06 for Ag in AgBr."}, "notes": ["The barrier is the least energy, above the lowest form of one isolated interstitial, at which the hops that were found join into an endless path. The energy to make the interstitial, its binding to other defects, and zero-point motion are left out.", "The supercell has 144 atoms and repeats every 9.8 Å, with the crystal's lattice held. The interstitial is made by adding Sr²⁺, against a uniform background charge, so no polaron goes with it.", "The potential's own figures and the hops' lengths come from structures that the learned potential PET-MAD relaxed and DFT didn't. The potential was trained on r²SCAN, and has no notion of charge.", "The limiting hop is that of DFT's path, and needn't be the one that sets the potential's own barrier.", "Within one search, any second potential only recalculates the energies, with no atom moved, and its figures aren't given here.", "An element's sites are numbered in the order in which the structure lists them.", "Fixed settings of the search for hops, unless a run says otherwise: BFGS relaxes the defect's forms to 0.015 eV/Å or for 150 steps, whichever comes first. Each hop is first relaxed halfway along, in up to 5 of the roomiest ways past the atoms in between. Only hops that may bear on a barrier, and a few more, get a band, by one of those ways. Another way gets one only if its middle lies below that band's top, so a lower way can be missed. A band starts with 5 to 9 images between its ends, and has springs of 1 eV/Å² and the improved tangent. FIRE moves it to 0.3 eV/Å or for 25 steps, and then, with its top image climbing and looser limits for the others, to 0.04 eV/Å or for 80 steps. A band that passes a resting place is split there. A top image that hasn't settled is then moved on its own, by BFGS. A hop is given up if its ends relax to other places, if over 0.12 eV/Å is left on its top image, or if an atom jumps over 2.2 Å between images. In a larger cell BFGS relaxes each form and saddle to 0.01 eV/Å or for 110 steps, with a saddle kept from moving along its unstable mode, or along its band if none is found. It counts as lost there if its fastest atom's distance to one of its 4 nearest neighbours changes by over 0.3 Å. Any band still running 120 minutes into the search is stopped, and so is any relaxation at 180 minutes.", "Fixed settings of the denser bands in PET-MAD: up to 12 hops that still have no saddle, and may decide the easiest path or the barrier that was asked for, get such bands from two starts, and keep the lower. Those have 7 to 35 images between their ends, whatever number the run has set, and springs of 5 eV/Å². FIRE moves them whole for up to 250 steps, and only then do their top images climb, by BFGS. They are given up 220 minutes into the search, and in this potential the search's other two limits on time are 180 minutes longer than usual.", "Fixed settings of DFT's correction of a hop: it takes up to 10 quasi-Newton steps, which start from the potential's force constants and move no atom over 0.2 Å. They end once the next is predicted to change the energy by under 0.02 eV, or 0.06 after the last that is allowed, and that change is added. A saddle whose first forces reach 0.15 eV/Å (rms) is also tested by a step off it, if any step is left.", "The values leave out spin–orbit coupling.", "The remaining notes are on the crystal's structure and ground state.", "In a wide-gap oxide of Ti, V, Nb, Ta, Mo or W, the gap in r²SCAN is typically 0 to 15% below the measured edge of absorption, by our tests."], "caution": "Some of these results are doubtful; see the notes after them.", "structure": {"cell": {"a": 5.661, "c": 23.057}, "sites": [["Sr", "2a", 0, 0, 0.25], ["Sr", "4d", "1/3", "2/3", 0.0281], ["Sr", "4d", "1/3", "2/3", 0.3601], ["Ta", "4c", 0, 0, 0.0921], ["Ta", "4d", "1/3", "2/3", 0.1978], ["O", "6f", 0.4594, 0, 0.25], ["O", "12g", 0.1012, 0.3317, 0.4439], ["O", "12g", 0.1209, 0.3304, 0.6546]], "relaxed_in": "r²SCAN", "starting_structure": "a calculated one from the Materials Project"}, "values": {"barrier_eV": 0.44, "path_crosses_the_crystal": "in the ab plane", "hops_calculated_in_DFT": [{"between": "form A and form D", "length_Å": 0.91, "saddle_above_the_lowest_form_eV": 0.36}, {"between": "form B and form C", "length_Å": 1.09, "saddle_above_the_lowest_form_eV": 0.4}, {"between": "form B and form D", "length_Å": 1.25, "saddle_above_the_lowest_form_eV": 0.4}, {"between": "form A and form C", "atoms_move_in_step": false, "atoms_move_by_Å": [1.09, 0.79], "saddle_above_the_lowest_form_eV": 0.44}, {"between": "form A and form B", "length_Å": 1.1, "saddle_above_the_lowest_form_eV": 0.45}], "energy_above_the_lowest_form_eV": {"form A": 0.0, "form D": 0.33, "form B": 0.34, "form C": 0.4}, "by_the_learned_potential_alone": {"barrier_without_size_correction_eV": null, "energies_along_the_limiting_hop_without_size_correction_eV": [0.0, 0.02, 0.04, 0.07, 0.23, 0.42, 0.43]}}, "ground_state": {"method": "r²SCAN", "program": "dft", "energy_above_hull_meV_per_atom": 0, "magnetic_order": "none"}, "notes_on_the_results": {"notes": ["As the potential relaxes it in this supercell, without DFT, the interstitial can rest in several forms. Form A is a pair of Sr atoms 2.88 Å apart, in place of one on a site of Sr2. Form B, which is 0.40 eV higher, is a pair of Sr atoms 2.68 Å apart, in place of one on a site of Sr2. Form C, which is 0.43 eV higher, is spread out, with 3 Sr atoms off their sites in place of 2, whose sites span 3.52 Å. Form D, which is 0.49 eV higher, is a pair of Sr atoms 2.78 Å apart, in place of one on a site of Sr2 (1 atom of O has moved 1.0 Å).", "The barrier isn't corrected for the strain between the defect and its periodic copies, which is often worth 0.1 eV. The potential's correction, from a cell of 288 atoms (9.8 Å), wasn't applied, since not every form and saddle could be followed into that cell. The potential's own barrier is about the same in both cells, at 0.54 and 0.58 eV.", "In the potential the limiting hop only rises, with no saddle, so its top is the interstitial at its upper end.", "On the potential's interstitial and saddle, r²SCAN found forces of 0.14 eV/Å (rms). Relaxing them in r²SCAN moved atoms by up to 0.06 Å. That took 1 step for the interstitial and 1 step for the saddle.", "No barrier is given for all three directions, since the search in the learned potential failed to reach the saddle of a hop that may decide the barrier, and a second search, in PET-OMat, gave no sound path either.", "The potential's own barrier has no value, since the interstitial's forms shift against each other by 0.21 eV between supercells of 144 and 288 atoms. Taken as they stand, its energies give 0.54 eV in this supercell.", "The search follows a limited number of forms and hops, and can miss a lower path. Of 9 candidate hops, 7 were followed to a saddle, and 2 of those proved to be several hops in a row.", "The remaining notes are on the crystal's structure and ground state.", "Learned potentials relaxed some other structures of this formula and put them higher, and DFT didn't calculate them, so one may still be lower."]}, "run_times": {"this_property": ["The learned potential PET-MAD, relaxations and nudged elastic bands for an interstitial's hops, then single points of the smaller cell in PET-OMat (145 atoms, at least 7 paths, minima and saddles relaxed again with 289 atoms): 26 min on 16 vCPUs (AMD EPYC).", "The learned potential PET-MAD, finite-difference Hessian to precondition DFT's steps, 9 runs (145 atoms): 3.0 to 7.1 min each on 4 vCPUs, summing to 56 min.", "r²SCAN single point, 18 runs (145 atoms, 1 k-point, charged cell): 14 to 33 s each on 16 vCPUs (AMD EPYC), summing to 7.1 min.", "Together these used 13 vCPU-hours."]}}